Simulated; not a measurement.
{"formula": "Fe3IrPt2", "space_group": "P4/mmm", "property": "magnetocrystalline anisotropy and orbital moments", "method": {"name": "r²SCAN with spin–orbit coupling, in the projected form, by second variation, summed by tetrahedra", "program": "dft", "known_error": "On 20 ferromagnetic metals in our tests, given their measured structures and orders, it had the measured easy direction for 16 and the anisotropy constant within a factor of two for 10, but another order can reverse its sign. r²SCAN has no unique form for spins that can tilt. On 60 random magnets with small cells, in the DFT code but with smearing, older PAW data and coarser k-meshes, the spin–orbit part in its multicollinear form, which we trust less, differed from the projected form's by a median of 21%, and had the other sign for 6. In the projected form, second variation came within 10% of self-consistent runs for 56 of the 58 of those that had both."}, "notes": ["With so heavy an element, second variation can be a third off a self-consistent result.", "The anisotropy is for 0 K, and includes the dipolar energy. We haven't tested the orbital moments against measurements.", "The remaining notes are on the crystal's structure and ground state.", "r²SCAN puts the magnetic metals Cr, Fe and Co too low in energy beside many of their compounds, so one that has been made can seem unstable, most of all where that element is among its competing phases.", "r²SCAN can give a metal moments that are too large, or that the real one lacks, and can choose the wrong order."], "structure": {"cell": {"a": 2.777, "c": 10.668}, "sites": [["Fe", "1a", 0, 0, 0], ["Fe", "2g", 0, 0, 0.3405], ["Ir", "1d", 0.5, 0.5, 0.5], ["Pt", "2h", 0.5, 0.5, 0.1676]], "relaxed_in": "r²SCAN", "starting_structure": "a calculated one from the Alexandria database"}, "values": {"anisotropy_constant_MJ_per_m3": -13.5, "anisotropy_energy_meV_per_magnetic_atom": -2.3, "easy_plane_at_right_angles_to": "c", "direction_is_clear_of_the_k_point_error": true, "orbital_moments_μB": {"spins along c": {"Fe1": 0.063, "Fe2": 0.081}, "spins along a": {"Fe1": 0.059, "Fe2": 0.077}}}, "ground_state": {"method": "r²SCAN", "program": "dft", "energy_above_hull_meV_per_atom": 1, "magnetic_order": "antiferromagnetic"}, "notes_on_the_results": {"notes": ["In the calculated order, spins are opposed in all of the Fe1–Fe1 pairs at 2.78 Å and in all of the Fe2–Fe2 pairs at 2.78 Å. An element's sites are numbered as they come in the structure. The real crystal's pattern can be another.", "Spin–orbit coupling is added to the collinear state by second variation. In r²SCAN the spin moments within atomic spheres are Fe1 ±3.37, Fe2 ±3.25 μB.", "The spins lie in the plane at right angles to c. Along c they cost 2.32 meV per magnetic atom more, so K = −13.54 MJ/m³, to within about 0.30 from the k-points and how they are summed.", "In meV per magnetic atom, the energy along a less that along c is made of −2.32 from spin–orbit coupling in second variation with smearing, −0.04 from removing the smearing and +0.04 from the dipolar fields between the atoms (without a sample's shape). Half the change in each element's spin–orbit energy is Fe −0.12, Ir −0.42, Pt −1.57. That splits what two elements cause together equally between them, and would add up to the first part if second order were exact.", "Orbital moments are means over a site's atoms, projected on orthogonalised (Löwdin) atomic orbitals, in second variation, and positive where parallel to the atom's spin.", "The dipolar part is summed over the spin density of the run without spin–orbit coupling. It leaves out each atom's field on itself, taking an atom to be all the points that lie nearest to it.", "In its projected form, r²SCAN sees the spin density only along the direction that is being tested, so a tilt of the spins away from that direction has no exchange field.", "The finest k-mesh has 2,304 points. The directions' energies are summed on it by tetrahedra, which have no smearing but converge more slowly with the k-mesh. The density, the spin and orbital moments and the elements' shares have a Gaussian smearing of 0.1 eV. The PAW data and the cutoff, of 627 eV, are the defaults of the DFT code."]}, "run_times": {"this_property": ["r²SCAN single point (12 atoms, 288 k-points, spin-polarised): 46 s on 4 vCPUs (Intel Xeon).", "NumPy and SciPy, dipolar sum over the spin density: 8 s on 4 vCPUs (Intel Xeon).", "r²SCAN single point with force-theorem magnetic anisotropy, continued from the converged state (12 atoms, 288 k-points, 2,304-point k-mesh for the non-self-consistent bands, spin-polarised): 5.6 min on 4 vCPUs (Intel Xeon).", "Together these used 26 vCPU-minutes."]}}